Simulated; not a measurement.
{"formula": "Hf6Cu7Zn16", "space_group": "Fm-3m", "property": "electric field gradients and quadrupole couplings", "method": {"name": "r²SCAN", "program": "dft", "known_error": "In our tests on 74 crystals, 83 quadrupole couplings of various elements lay typically 10% from the measured ones, and within 25% four times in five, though small ones can be far off."}, "notes": ["The gradients are for atoms at rest. Vzz is the tensor's principal value of largest size. A coupling is the size of eQVzz/h, for the isotope's tabulated quadrupole moment Q (Stone, IAEA, INDC(NDS)-0833, 2021). A site's number counts its element's sites in the structure's order.", "Spin–orbit coupling is left out, which can move the gradients at and beside Hf. In our tests it moved some heavy elements' by next to nothing, and Bi's in Bi₂Se₃ by over half."], "caution": "Some of these results are doubtful; see the notes after them.", "values": {"sites": {"Hf": {"Vzz_1e21_V_per_m2": 20.6, "asymmetry": 0.0, "isotope": "177Hf", "quadrupole_coupling_size_MHz": 1677, "highest_NQR_line_MHz": 359}, "Cu1": {"Vzz_1e21_V_per_m2": 0.0}, "Cu2": {"Vzz_1e21_V_per_m2": 2.11, "asymmetry": 0.88, "Vzz_axis": "along ⟨110⟩", "isotope": "63Cu", "quadrupole_coupling_size_MHz": 11.2, "highest_NQR_line_MHz": 6.3}, "Zn1": {"Vzz_1e21_V_per_m2": -0.05, "asymmetry": 0.0, "isotope": "67Zn", "quadrupole_coupling_size_MHz": 0.153, "highest_NQR_line_MHz": 0.046}, "Zn2": {"Vzz_1e21_V_per_m2": 1.5, "asymmetry": 0.0, "isotope": "67Zn", "quadrupole_coupling_size_MHz": 4.43, "highest_NQR_line_MHz": 1.33}}}, "structure": {"cell": {"a": 11.923}, "sites": [["Hf", "24e", 0.3059, 0, 0], ["Cu", "4a", 0, 0, 0], ["Cu", "24d", 0, 0.25, 0.25], ["Zn", "32f", 0.1198, 0.1198, 0.1198], ["Zn", "32f", 0.3327, 0.3327, 0.3327]], "relaxed_in": "r²SCAN", "starting_structure": "a calculated one from the Materials Project"}, "ground_state": {"method": "r²SCAN", "program": "dft", "energy_above_hull_meV_per_atom": 0, "magnetic_order": "none"}, "notes_on_the_results": {"notes": ["By Löwdin's projections, Cu2's d orbitals hold 9.76 electrons, and dxy + dx²−y² − (dxz + dyz)/2 − dz² is 0.00, with z along the axis of Vzz. These counts move charge from anions to cations, so they compare only between sites with like neighbours, and to about 0.03 electron. A positive imbalance makes Vzz more positive, but uneven p orbitals, which aren't counted, often outweigh it.", "At Hf, Zn1 and Zn2, a coarser mesh of k-points may change the gradient by up to a quarter, or by 0.04 × 10²¹ V/m² where it is small.", "Where the asymmetry is near 1, Vzz's sign and axis say little."]}, "run_times": {"this_property": ["r²SCAN single point with electric field gradients (29 atoms, 6×6×6 k-mesh): 24 s on 16 vCPUs (AMD EPYC).", "r²SCAN single point with electric field gradients (29 atoms, 5×5×5 k-mesh): 34 s on 4 vCPUs (AMD EPYC).", "r²SCAN single point (29 atoms, 6×6×6 k-mesh): 31 s on 16 vCPUs (AMD EPYC).", "Together these used 17 vCPU-minutes."]}}